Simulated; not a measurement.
{"formula": "FeO3", "space_group": "C2/m", "property": "orbital make-up of the electronic states", "method": {"name": "r²SCAN+U+rVV10 (U = 2.5 eV on Fe), with Löwdin's projections of the states", "program": "our DFT code", "known_error": "In our tests on eleven compounds of Cr to Ni, VASP's U, which acts on other orbitals than our DFT code's, gave the d states 1 to 9 points more of the valence edge, in one made the lowest empty state another band's, and moved the d states' centre up by up to 0.4 eV and the anion's p down by up to 0.6 in the five where those were compared, while another choice of orbitals often changes a share by 10 to 60% of itself."}, "notes": ["Our DFT code projects the states on free atoms' orbitals, made orthogonal by Löwdin's method, and our own script averages over energy, so counts and shares are approximate.", "A shell's centre is the mean energy of the middle 80% of its filled states, over all its element's atoms, and its marks are the means around their 10% and 90% points. Its count includes its share of the bonds, so a formally empty shell has one too.", "What a shell has below the lowest energy that is counted, as in the 2s bands of N, O and F, is left out, so its count can be short.", "Energies are from the valence-band top, and states are counted down to −12 eV. A shell may have gaps between its marks, so its centre is a mean and needn't be a level. Weight in a distant band can pull a mark far out, and the centre too.", "The U lowers the filled states of the shell that it acts on and raises the empty ones, so these figures depend on its size.", "The shares of the highest filled and the lowest empty state are means over any states that are degenerate with them. Those within 0.3 eV can differ, since a flatter band nearby can outweigh that state.", "The rest of the states lies in shells that aren't named, such as most elements' outer s, or in no orbital, as between the atoms. Most metals' empty p shells aren't projected on, so their neighbours' counts and shares take in part of that weight.", "The remaining notes are on the crystal's structure and ground state.", "In our tests on oxides, the gap in r²SCAN with a U missed measured ones by 0.5 eV on average, and was about as often too wide as too narrow.", "r²SCAN+U+rVV10 can choose the wrong magnetic order, or give one to a crystal that really has none."], "caution": "The crystal's structure or ground state is in some doubt; see the notes after the results.", "values": {"filled_shells": {"Fe 3d": {"electrons_per_atom": 5.7, "centre_eV": -4.97, "lower_mark_eV": -6.6, "upper_mark_eV": -1.5}, "O 2p": {"electrons_per_atom": 4.5, "centre_eV": -3.03, "lower_mark_eV": -7.3, "upper_mark_eV": -0.5}}, "shares_within_0.3_eV_of_the_valence_band_top_percent": {"O 2p": 86, "Fe 3d": 12, "the rest": 2}, "shares_within_0.3_eV_of_the_conduction_band_bottom_percent": {"O 2p": 71, "Fe 3d": 26, "the rest": 3}, "shares_of_the_highest_filled_state_percent": {"O 2p": 96, "Fe 3d": 2, "the rest": 1}, "shares_of_the_lowest_empty_state_percent": {"O 2p": 55, "Fe 3d": 41, "the rest": 4}}, "structure": {"cell": {"a": 15.764, "b": 2.748, "c": 5.371, "beta": 107.44}, "sites": [["Fe", "4i", 0.1883, 0, 0.2762], ["O", "4i", 0.0161, 0, 0.117], ["O", "4i", 0.3202, 0, 0.4945], ["O", "4i", 0.3244, 0, 0.9471]], "relaxed_in": "r²SCAN+U+rVV10 (U = 2.5 eV on Fe)", "starting_structure": "a calculated one from the Alexandria database"}, "ground_state": {"method": "r²SCAN+U+rVV10", "program": "our DFT code", "energy_above_hull_meV_per_atom": 282, "magnetic_order": "antiferromagnetic"}, "notes_on_the_results": {"notes": ["The remaining notes are on the crystal's structure and ground state.", "The crystal holds O₂ or O₃ units that are hardly reduced. They gain from oxygen's fitted energy without having reacted, so it looks more stable than it is.", "In its magnetic order, a distortion strains the crystal by up to 0.4% and shifts atoms by up to 0.01 Å, which is averaged out in the structure that is given.", "The electrons with a U may settle in several states, and this is the lowest that a search found in this cell."]}, "run_times": {"this_property": ["Our DFT code, r²SCAN+U+rVV10 single point with density of states (16 atoms, 120 k-points, 1,056-point k-mesh for the density of states, spin-polarised): 5.6 min on 16 vCPUs (Intel Xeon)."]}}